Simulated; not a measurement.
{"formula": "YNi3Rh2", "space_group": "Cmmm", "property": "relaxed structure and formation energy", "method": {"name": "r²SCAN", "program": "dft", "known_error": "On alloys and other crystals with few anions or none in our tests, it missed measured formation enthalpies by 0.05 eV per atom and volumes by 1.5% on average. Its competing phases and elements may have used any of our builds. Put on one zero, their energies agreed within 0.13 meV per atom in nine of ten, but about one magnetic run in fifty ended in another state."}, "notes": ["A learned potential took the relaxation's first steps, and DFT finished it. No distortion of lower symmetry was looked for, except any that an order of spins or orbitals brings, so the crystal may be unstable against one.", "The hull is built from a list of measured and predicted phases of these elements, in the same method. Most of those were relaxed by a learned potential and then loosely by DFT, which in a few left the potential's cell as it was.", "In our tests the cohesive energies of 22 transition metals missed by 0.4 eV per atom on average, and a compound carries its elements' errors in proportion.", "The states at the Fermi level are averaged over about 0.1 eV.", "A label such as Ni1 counts that element's sites, in the structure's order.", "The formation energy is relative to hcp Y (ferromagnetic in r²SCAN, unlike the real metal; the moments lower that metal by about 40 meV per Y atom), ferromagnetic fcc Ni and fcc Rh.", "Our list of phases has no other structure of this formula, so none was compared."], "structure": {"cell": {"a": 5.193, "b": 8.464, "c": 3.973}, "sites": [["Y", "2a", 0, 0, 0], ["Ni", "2c", 0.5, 0, 0.5], ["Ni", "4i", 0, 0.3437, 0], ["Rh", "4f", 0.25, 0.25, 0.5]], "relaxed_in": "r²SCAN", "before_relaxation": {"source": "a guess, made by putting other elements into another crystal's structure, and relaxing or resizing it with learned potentials", "space_group": "Cmmm", "cell": {"a": 5.172, "b": 8.506, "c": 3.984}, "sites": [["Y", "2a", 0, 0, 0], ["Ni", "2c", 0.5, 0, 0.5], ["Ni", "4i", 0, 0.3446, 0], ["Rh", "4f", 0.25, 0.25, 0.5]]}}, "values": {"formation_energy_eV_per_atom": -0.35, "energy_above_hull_meV_per_atom": 37, "cohesive_energy_eV_per_atom": 5.18, "band_gap_eV": 0.0, "states_at_fermi_level_per_eV_per_atom": 0.96, "unenhanced_sommerfeld_coefficient_mJ_per_K2_per_mol_of_atoms": 2.26, "density_g_per_cm3": 8.95, "volume_Å3_per_atom": 14.55, "magnetic_order": "none", "dimensions_of_bonding": 3, "is_polar": false, "nearest_neighbours_Å": {"Ni–Ni": 2.39, "Ni–Rh": 2.48, "Y–Ni": 2.91}, "neighbours": {"Y": "10 Ni (6 at 2.91 and 4 at 3.27 Å) and 8 Rh at 3.18 Å", "Ni1": "4 Ni at 2.39 Å, 4 Rh at 2.48 Å and 4 Y at 3.27 Å [icosahedron]", "Ni2": "5 Ni (2 at 2.39, 1 at 2.65 and 2 at 3.04 Å), 4 Rh at 2.50 Å and 3 Y at 2.91 Å", "Rh": "6 Ni (2 at 2.48 and 4 at 2.50 Å), 2 Rh at 2.60 Å and 4 Y at 3.18 Å [icosahedron]"}, "shortest_distances_of_other_pairs_Å": {"Y–Y": 3.97}, "lowest_mixture_of_other_formulas": [{"formula": "YRh2", "space_group": "Fd-3m", "share_of_atoms": 0.5, "formation_energy_eV_per_atom": -0.774, "structure_is_from": "the Materials Project"}, {"formula": "Ni", "share_of_atoms": 0.5}], "energy_above_that_mixture_meV_per_atom": 37}, "notes_on_the_results": {"notes": ["The relaxed crystal is itself among the listed phases, one built by analogy with a form of LaNi₃Rh₂.", "Weak moments appear on a coarse mesh of k-points, but not on the finest."]}, "run_times": {"relaxation_and_ground_state": ["The learned potential PET-OMat, first guess at the structure, which DFT may not use (6 atoms): 8 s on 4 vCPUs (Intel Xeon).", "r²SCAN single point, 19 runs: from 8 s (6 atoms, 360 k-points, light settings) to 85 s (12 atoms, 180 k-points, spin-polarised, light settings) on 4 vCPUs (AMD EPYC), summing to 8.2 min.", "r²SCAN single point (12 atoms, 180 k-points, spin-polarised, light settings): 51 s on 16 vCPUs (AMD EPYC).", "r²SCAN relaxation, 2 runs (6 atoms, 420 k-points, spin-polarised, 5 steps): 15 to 16 s each on 16 vCPUs (AMD EPYC).", "r²SCAN single point with band energies (6 atoms, 480 k-points, bands at 401 k-points): 11 s on 16 vCPUs (AMD EPYC).", "Together these used 58 vCPU-minutes."]}}